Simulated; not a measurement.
{"formula": "Mn2Rh", "space_group": "Cmcm", "property": "magnetocrystalline anisotropy and orbital moments", "method": {"name": "r²SCAN with spin–orbit coupling, in the projected form, by second variation, summed by tetrahedra", "program": "dft", "known_error": "On 20 ferromagnetic metals in our tests, given their measured structures and orders, it had the measured easy direction for 16 and the anisotropy constant within a factor of two for 10, but another order can reverse its sign. r²SCAN has no unique form for spins that can tilt. On 60 random magnets with small cells, in the DFT code but with smearing, older PAW data and coarser k-meshes, the spin–orbit part in its multicollinear form, which we trust less, differed from the projected form's by a median of 21%, and had the other sign for 6. In the projected form, second variation came within 10% of self-consistent runs for 56 of the 58 of those that had both."}, "notes": ["The anisotropy is for 0 K, and includes the dipolar energy. We haven't tested the orbital moments against measurements.", "The remaining notes are on the crystal's structure and ground state.", "r²SCAN can give a metal moments that are too large, or that the real one lacks, and can choose the wrong order.", "r²SCAN's large moments on Mn made several metals' volumes over 5% too large in our tests."], "values": {"anisotropy_constant_MJ_per_m3": 0.25, "anisotropy_energy_meV_per_magnetic_atom": 0.032, "easy_axis": "c", "hard_axis": "a", "direction_is_clear_of_the_k_point_error": false, "orbital_moments_μB": {"spins along c": {"Mn1": 0.016, "Mn2": 0.017, "Rh": 0.009}, "spins along b": {"Mn1": 0.016, "Mn2": 0.012, "Rh": -0.004}}}, "structure": {"cell": {"a": 3.753, "b": 11.73, "c": 3.8}, "sites": [["Mn", "4c", 0, 0.0772, 0.25], ["Mn", "4c", 0, 0.7536, 0.25], ["Rh", "4c", 0, 0.413, 0.25]], "relaxed_in": "r²SCAN", "starting_structure": "a calculated one from the Alexandria database"}, "ground_state": {"method": "r²SCAN", "program": "dft", "energy_above_hull_meV_per_atom": 0, "magnetic_order": "antiferromagnetic"}, "notes_on_the_results": {"notes": ["In the calculated order, spins are opposed in all of the Mn1–Mn1 pairs at 2.62 Å and in all of the Mn2–Mn2 pairs at 2.67 Å. An element's sites are numbered as they come in the structure. The real crystal's pattern can be another.", "Spin–orbit coupling is added to the collinear state by second variation. In r²SCAN the spin moments within atomic spheres are Mn1 ±3.78, Mn2 ±3.79, Rh ±0.10 μB.", "The easiest direction comes out as c. Spins along b cost 0.0321 meV per magnetic atom more, and along a, the hardest, 0.0747. The barrier between the first two is K = 0.246 MJ/m³, to within about 0.164 from the k-points and how they are summed. K is too near its error, so which direction is easier isn't settled.", "In meV per magnetic atom, the energy along b less that along c is made of +0.100 from spin–orbit coupling in second variation with smearing, +0.000 from removing the smearing and −0.068 from the dipolar fields between the atoms (without a sample's shape). Half the change in each element's spin–orbit energy is Mn +0.045, Rh +0.051. That splits what two elements cause together equally between them, and would add up to the first part if second order were exact.", "Orbital moments are means over a site's atoms, projected on orthogonalised (Löwdin) atomic orbitals, in second variation, and positive where parallel to the atom's spin.", "The dipolar part is summed over the spin density of the run without spin–orbit coupling. It leaves out each atom's field on itself, taking an atom to be all the points that lie nearest to it. With touching spheres as the atoms, it would be −0.069 meV per magnetic atom, in place of −0.068.", "In its projected form, r²SCAN sees the spin density only along the direction that is being tested, so a tilt of the spins away from that direction has no exchange field.", "The finest k-mesh has 15,552 points. The directions' energies are summed on it by tetrahedra, which have no smearing but converge more slowly with the k-mesh. The density, the spin and orbital moments and the elements' shares have a Gaussian smearing of 0.1 eV. The PAW data and the cutoff, of 528 eV, are the defaults of the DFT code."]}, "run_times": {"this_property": ["r²SCAN single point (6 atoms, 576 k-points, spin-polarised): 22 s on 4 vCPUs (Intel Xeon).", "NumPy and SciPy, dipolar sum over the spin density: 2 s on 4 vCPUs (Intel Xeon).", "r²SCAN single point with force-theorem magnetic anisotropy, continued from the converged state, 2 runs (6 atoms, 576 k-points, spin-polarised): 4.1 min (4,608-point k-mesh for the non-self-consistent bands) and 12 min (15,552-point k-mesh for the non-self-consistent bands) on 4 vCPUs (Intel Xeon).", "Together these used 64 vCPU-minutes."]}}